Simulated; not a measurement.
{"material": "ZrS₃ on GeH", "family": "stacked monolayers of unlike semiconductors", "design": {"first": "GeH", "second": "ZrS3"}, "what": "The band offsets of one monolayer on another. The barrier for an electron is the second sheet's conduction edge less the first's, and for a hole the first's valence edge less the second's. Where a sheet's two faces are of different elements, the one named last faces the other sheet. A polar sheet's free structure may be given either way up. No sheet's stability was tested. Structures are Cartesian, in Å.", "method": "Each free sheet is relaxed in r²SCAN+rVV10 within its structure type, after a rough relaxation in PBEsol. Its band edges against the vacuum are HSE06's, with r²SCAN's shift by spin–orbit coupling. A slightly strained common cell, relaxed in r²SCAN+rVV10, adds the dipole that joining makes. It stands for a twisted or incommensurate stack, on which the spacing and binding depend. The sheets' mixing of states and screening of each other are left out, as are excitons, and an alloy is one ordered cell. All is in VASP, without spin polarisation.", "check_against_measurements": {"summary": "No barrier for electrons was scored against a measurement in this family. Five between dichalcogenides of Mo, W or Pt were missed by 0.07 eV on average (Baranowski 2017, Li 2021, Catanzaro 2023, Zhao 2024, Zhang 2025). The one that was found for another sheet, from MoS₂ into BN, is converted from two measurements for holes that disagree (Xing 2020, Huberich 2026), and the calculation is 1.3 eV under their mean. The barrier for holes failed its check, mostly through doubtful measurements that it missed by up to 2.8 eV, as from WSe₂ into SnS₂ (Zribi 2019). It was 0.4 to 0.5 eV too small into BN from three dichalcogenides (Ulstrup 2019, Sushko 2020, Magorrian 2022), and 0.4 too large from MoSe₂ into PbI₂ (Xiao 2020). From WS₂ into GaS it is 0.97 eV, against 0.58 for stoichiometric GaS and 0.92 for a sulphur-poor film (Lu 2021). The least change below is a guess from those misses. No binding energy was checked.", "properties": {"barrier for electrons": {"bar": "unchecked", "least_change_taken_as_resolved": "0.6 eV"}}, "failed": {"barrier for holes": "an error in a change of 1.12 eV, against a bar of 0.35 and 1.07 for predicting no change, mostly through three doubtful measurements among nine"}}, "caution": "Some of these results are doubtful; see the notes after them.", "first": {"name": "GeH", "formula": "GeH", "structure_type": "a honeycomb capped on both sides", "edges_against_the_facing_vacuum_eV": {"r2SCAN": {"valence": -5.007, "conduction": -3.434}, "HSE06": {"valence": -5.224, "conduction": -3.176}, "HSE06_with_spin_orbit_shift": {"valence": -5.13, "conduction": -3.178}}, "edges_in_this_cell's_zone": ["Γ", "Γ"], "gap_eV": 1.952, "least_direct_gap_eV": 1.952, "vacuum_rise_from_far_to_facing_side_eV": -0.0, "before_relaxing": {"symbols": ["H", "Ge", "Ge", "H"], "cell": [[4.008, 0.0, 0.0], [-2.004, 3.47103, 0.0], [0.0, 0.0, 17.656641]], "positions": [[0.0, 0.0, 7.0], [0.0, 0.0, 8.51], [-0.0, 2.31402, 9.146641], [-0.0, 2.31402, 10.656641]]}, "relaxed": {"symbols": ["H", "Ge", "Ge", "H"], "cell": [[3.999243, 0.0, 0.0], [-1.999622, 3.463446, 0.0], [0.0, 0.0, 17.814581]], "positions": [[0.0, 0.0, 7.0], [0.0, 0.0, 8.537005], [0.0, 2.308964, 9.277576], [0.0, 2.308964, 10.814581]]}}, "second": {"name": "ZrS3", "formula": "ZrS3", "structure_type": "chains of trigonal prisms, like ZrSe₃", "edges_against_the_facing_vacuum_eV": {"r2SCAN": {"valence": -6.283, "conduction": -4.78}, "HSE06": {"valence": -6.617, "conduction": -4.6}, "HSE06_with_spin_orbit_shift": {"valence": -6.613, "conduction": -4.6}}, "edges_in_this_cell's_zone": ["0.24 Å⁻¹ from Γ", "Γ"], "gap_eV": 2.013, "least_direct_gap_eV": 2.033, "vacuum_rise_from_far_to_facing_side_eV": -0.0, "before_relaxing": {"symbols": ["Zr", "Zr", "S", "S", "S", "S", "S", "S"], "cell": [[3.676942, 0.0, 0.0], [0.0, 5.219255, 0.0], [0.0, 0.0, 19.914611]], "positions": [[2.757707, 0.743109, 11.330891], [0.919236, 3.323566, 8.58372], [0.919236, 4.903999, 12.865038], [0.919236, 0.728393, 9.471279], [2.757707, 3.338282, 10.443332], [0.919236, 1.761316, 12.914611], [2.757707, 2.305359, 7.0], [2.757707, 4.381931, 7.049573]]}, "relaxed": {"symbols": ["Zr", "Zr", "S", "S", "S", "S", "S", "S"], "cell": [[3.635424, 0.0, 0.0], [0.0, 5.155382, 0.0], [0.0, 0.0, 19.916545]], "positions": [[2.726569, 0.718008, 11.340712], [0.908857, 3.298899, 8.575833], [0.908857, 4.837023, 12.907882], [0.908857, 0.720564, 9.472277], [2.726569, 3.296344, 10.444268], [0.908857, 1.74495, 12.916545], [2.726569, 2.271957, 7.0], [2.726569, 4.335267, 7.008663]]}}, "alignment": "type II, with electrons in ZrS₃ and holes in GeH, 0.53 eV apart", "barriers_from_first_into_second_eV": {"electron": -1.417, "hole": 1.479}, "stack": {"principal_strains": [[0.0119, -0.0191], [0.0203, -0.0115]], "spacing_A": 2.593, "rigid_binding_meV_per_A2": 9.79, "rise_of_second_sheet_by_the_dipole_eV": 0.005, "before_relaxing": {"symbols": ["H", "Ge", "Ge", "H", "H", "Ge", "Ge", "H", "H", "Ge", "Ge", "H", "H", "Ge", "Ge", "H", "H", "Ge", "Ge", "H", "H", "Ge", "Ge", "H", "H", "Ge", "Ge", "H", "H", "Ge", "Ge", "H", "H", "Ge", "Ge", "H", "H", "Ge", "Ge", "H", "H", "Ge", "Ge", "H", "Zr", "Zr", "S", "S", "S", "S", "S", "S", "Zr", "Zr", "S", "S", "S", "S", "S", "S", "Zr", "Zr", "S", "S", "S", "S", "S", "S", "Zr", "Zr", "S", "S", "S", "S", "S", "S", "Zr", "Zr", "S", "S", "S", "S", "S", "S", "Zr", "Zr", "S", "S", "S", "S", "S", "S", "Zr", "Zr", "S", "S", "S", "S", "S", "S", "Zr", "Zr", "S", "S", "S", "S", "S", "S"], "cell": [[10.446757, 0.0, 0.0], [0.382748, 14.475656, 0.0], [0.0, 0.0, 26.512126]], "positions": [[7.910799, 11.843718, 7.0], [7.910799, 11.843718, 8.537005], [7.21967, 9.650437, 9.277576], [7.21967, 9.650437, 10.814581], [8.756118, 7.895812, 7.0], [8.756118, 7.895812, 8.537005], [8.064989, 5.702531, 9.277576], [8.064989, 5.702531, 10.814581], [9.601438, 3.947906, 7.0], [9.601438, 3.947906, 8.537005], [8.910308, 1.754625, 9.277576], [8.910308, 1.754625, 10.814581], [4.146774, 13.159687, 7.0], [4.146774, 13.159687, 8.537005], [3.455644, 10.966406, 9.277576], [3.455644, 10.966406, 10.814581], [4.992093, 9.211781, 7.0], [4.992093, 9.211781, 8.537005], [4.300964, 7.0185, 9.277576], [4.300964, 7.0185, 10.814581], [5.837412, 5.263875, 7.0], [5.837412, 5.263875, 8.537005], [5.146283, 3.070594, 9.277576], [5.146283, 3.070594, 10.814581], [6.682731, 1.315969, 7.0], [6.682731, 1.315969, 8.537005], [6.37435, 13.598343, 9.277576], [6.37435, 13.598343, 10.814581], [1.228067, 10.52775, 7.0], [1.228067, 10.52775, 8.537005], [0.536938, 8.334469, 9.277576], [0.536938, 8.334469, 10.814581], [2.073387, 6.579844, 7.0], [2.073387, 6.579844, 8.537005], [1.382258, 4.386562, 9.277576], [1.382258, 4.386562, 10.814581], [2.918706, 2.631937, 7.0], [2.918706, 2.631937, 8.537005], [2.227577, 0.438656, 9.277576], [2.227577, 0.438656, 10.814581], [0.0, 0.0, 7.0], [0.0, 0.0, 8.537005], [10.138376, 12.282375, 9.277576], [10.138376, 12.282375, 10.814581], [1.252774, 8.312555, 15.171414], [3.915549, 10.122012, 17.936293], [5.47396, 10.122012, 13.604244], [1.303207, 10.122012, 17.039849], [3.865117, 8.312555, 16.067858], [2.341104, 10.122012, 13.595581], [2.827219, 8.312555, 19.512126], [4.917742, 8.312555, 19.503463], [6.476152, 8.312555, 15.171414], [9.138927, 10.122012, 17.936293], [10.697338, 10.122012, 13.604244], [6.526586, 10.122012, 17.039849], [9.088495, 8.312555, 16.067858], [7.564483, 10.122012, 13.595581], [8.050597, 8.312555, 19.512126], [10.141121, 8.312555, 19.503463], [1.157087, 4.693641, 15.171414], [3.819862, 6.503098, 17.936293], [5.378273, 6.503098, 13.604244], [1.20752, 6.503098, 17.039849], [3.76943, 4.693641, 16.067858], [2.245417, 6.503098, 13.595581], [2.731532, 4.693641, 19.512126], [4.822055, 4.693641, 19.503463], [6.380465, 4.693641, 15.171414], [9.04324, 6.503098, 17.936293], [10.601651, 6.503098, 13.604244], [6.430899, 6.503098, 17.039849], [8.992808, 4.693641, 16.067858], [7.468796, 6.503098, 13.595581], [7.95491, 4.693641, 19.512126], [10.045434, 4.693641, 19.503463], [1.0614, 1.074727, 15.171414], [3.724175, 2.884184, 17.936293], [5.282586, 2.884184, 13.604244], [1.111833, 2.884184, 17.039849], [3.673743, 1.074727, 16.067858], [2.14973, 2.884184, 13.595581], [2.635844, 1.074727, 19.512126], [4.726368, 1.074727, 19.503463], [6.284778, 1.074727, 15.171414], [8.947553, 2.884184, 17.936293], [10.505964, 2.884184, 13.604244], [6.335211, 2.884184, 17.039849], [8.897121, 1.074727, 16.067858], [7.373109, 2.884184, 13.595581], [7.859223, 1.074727, 19.512126], [9.949747, 1.074727, 19.503463], [1.348461, 11.931469, 15.171414], [4.011236, 13.740926, 17.936293], [5.569647, 13.740926, 13.604244], [1.398894, 13.740926, 17.039849], [3.960804, 11.931469, 16.067858], [2.436791, 13.740926, 13.595581], [2.922906, 11.931469, 19.512126], [5.013429, 11.931469, 19.503463], [6.571839, 11.931469, 15.171414], [9.234614, 13.740926, 17.936293], [10.793025, 13.740926, 13.604244], [6.622273, 13.740926, 17.039849], [9.184182, 11.931469, 16.067858], [7.66017, 13.740926, 13.595581], [8.146284, 11.931469, 19.512126], [10.236808, 11.931469, 19.503463]]}, "relaxed": {"symbols": ["H", "Ge", "Ge", "H", "H", "Ge", "Ge", "H", "H", "Ge", "Ge", "H", "H", "Ge", "Ge", "H", "H", "Ge", "Ge", "H", "H", "Ge", "Ge", "H", "H", "Ge", "Ge", "H", "H", "Ge", "Ge", "H", "H", "Ge", "Ge", "H", "H", "Ge", "Ge", "H", "H", "Ge", "Ge", "H", "Zr", "Zr", "S", "S", "S", "S", "S", "S", "Zr", "Zr", "S", "S", "S", "S", "S", "S", "Zr", "Zr", "S", "S", "S", "S", "S", "S", "Zr", "Zr", "S", "S", "S", "S", "S", "S", "Zr", "Zr", "S", "S", "S", "S", "S", "S", "Zr", "Zr", "S", "S", "S", "S", "S", "S", "Zr", "Zr", "S", "S", "S", "S", "S", "S", "Zr", "Zr", "S", "S", "S", "S", "S", "S"], "cell": [[10.446757, 0.0, 0.0], [0.382748, 14.475656, 0.0], [0.0, 0.0, 26.314099]], "positions": [[7.905495, 11.844406, 7.000951], [7.898196, 11.848515, 8.538043], [7.225791, 9.645944, 9.281167], [7.224909, 9.6413, 10.815802], [8.751442, 7.897699, 7.00333], [8.743126, 7.899717, 8.540602], [8.076268, 5.695664, 9.285944], [8.073935, 5.692598, 10.821766], [9.597589, 3.947192, 7.004614], [9.590182, 3.948829, 8.541915], [8.924374, 1.749069, 9.294846], [8.916753, 1.747438, 10.83177], [4.137794, 13.16379, 7.002443], [4.133029, 13.164532, 8.539437], [3.469558, 10.965218, 9.290428], [3.465366, 10.971654, 10.826674], [4.984283, 9.215234, 7.000003], [4.981359, 9.214441, 8.536934], [4.311934, 7.015139, 9.286022], [4.302715, 7.022134, 10.821409], [5.8327, 5.269868, 7.001209], [5.830223, 5.268723, 8.538119], [5.156962, 3.064931, 9.275199], [5.149998, 3.070406, 10.810727], [6.680123, 1.317388, 7.0], [6.678237, 1.318838, 8.53691], [6.380199, 13.596616, 9.275657], [6.378333, 13.594172, 10.809087], [1.223177, 10.529606, 7.005985], [1.222345, 10.530761, 8.543652], [0.545783, 8.329044, 9.289259], [0.543821, 8.331637, 10.828141], [2.064935, 6.580345, 7.001829], [2.063905, 6.582891, 8.539017], [1.387094, 4.386814, 9.293505], [1.386566, 4.389982, 10.831506], [2.90778, 2.636747, 7.00242], [2.904266, 2.640012, 8.539757], [2.236871, 0.438026, 9.288628], [2.233434, 0.444109, 10.825844], [-0.005482, 0.001624, 7.00434], [-0.007914, 0.00266, 8.541755], [10.14774, 12.275496, 9.291015], [10.14203, 12.276372, 10.829184], [1.248578, 8.310465, 14.987876], [3.915755, 10.120797, 17.734805], [5.497902, 10.14194, 13.39903], [1.30383, 10.12189, 16.858684], [3.862656, 8.312977, 15.862993], [2.326993, 10.09301, 13.416011], [2.840194, 8.33334, 19.313924], [4.903572, 8.290503, 19.308999], [6.471141, 8.314262, 14.997147], [9.139411, 10.12101, 17.734531], [10.710863, 10.14653, 13.406447], [6.52522, 10.123928, 16.863727], [9.087445, 8.312962, 15.864483], [7.561218, 10.104814, 13.441079], [8.063977, 8.333452, 19.313843], [10.127454, 8.290778, 19.308372], [1.158376, 4.69275, 14.985722], [3.819943, 6.502034, 17.734556], [5.397803, 6.517036, 13.41973], [1.208985, 6.503457, 16.856828], [3.768347, 4.694823, 15.864199], [2.231451, 6.482714, 13.40075], [2.744517, 4.714452, 19.313823], [4.807887, 4.671562, 19.308788], [6.384686, 4.693492, 14.998058], [9.043589, 6.502048, 17.73435], [10.614524, 6.521754, 13.405551], [6.430883, 6.504709, 16.863852], [8.99335, 4.693428, 15.863263], [7.460936, 6.492981, 13.429435], [7.968307, 4.714604, 19.313903], [10.031828, 4.671953, 19.308407], [1.062185, 1.074101, 14.989907], [3.724102, 2.883078, 17.734342], [5.287827, 2.904123, 13.456091], [1.112797, 2.885806, 16.857627], [3.673051, 1.074878, 15.86492], [2.138957, 2.859392, 13.406006], [2.648832, 1.095693, 19.313848], [4.712212, 1.052767, 19.30884], [6.290163, 1.073159, 14.996447], [8.947928, 2.883176, 17.734874], [10.52231, 2.909069, 13.407079], [6.338532, 2.884694, 16.863739], [8.897409, 1.075543, 15.862948], [7.350091, 2.868838, 13.394378], [7.87267, 1.09567, 19.314099], [9.936141, 1.052783, 19.308706], [1.343771, 11.929422, 14.991361], [4.011201, 13.739702, 17.734743], [5.581645, 13.766226, 13.427854], [1.399082, 13.742043, 16.859436], [3.958856, 11.930989, 15.863791], [2.426889, 13.70717, 13.421453], [2.935894, 11.952323, 19.313946], [4.999244, 11.909407, 19.309084], [6.568328, 11.932417, 14.99531], [9.235026, 13.739955, 17.734953], [10.810908, 13.77264, 13.40841], [6.623238, 13.741786, 16.864056], [9.182703, 11.932773, 15.864066], [7.645572, 13.718964, 13.410998], [8.159701, 11.952407, 19.31401], [10.223154, 11.909422, 19.308602]]}}, "notes_on_the_results": {"warnings": ["Whatever its alignment is said to be, the junction has next to no gap, by HSE06's or r²SCAN's edges or at the k-points of the strained stack. Electrons can then cross between the sheets, which the stack's coarse k-mesh counts badly, so the dipole, the barriers and the type of alignment are unreliable."]}, "run_times": ["r²SCAN+rVV10 relaxation of a free sheet in VASP, on 8×8 k-points (4 atoms): 182 s on 16 vCPUs (Intel Xeon).", "r²SCAN and HSE06 bands of a free sheet in VASP, on 12×12 k-points (4 atoms): 106 s on 16 vCPUs (AMD EPYC).", "r²SCAN bands of a free sheet with spin–orbit coupling in VASP, on 24×24 k-points (4 atoms): 219 s on 16 vCPUs (AMD EPYC).", "r²SCAN+rVV10 relaxation of a free sheet in VASP, on 9×6 k-points (8 atoms): 1,529 s on 16 vCPUs (AMD EPYC).", "r²SCAN and HSE06 bands of a free sheet in VASP, on 14×10 k-points (8 atoms): 818 s on 60 vCPUs (Intel Xeon).", "r²SCAN bands of a free sheet with spin–orbit coupling in VASP, on 14×10 k-points (8 atoms): 204 s on 60 vCPUs (Intel Xeon).", "r²SCAN+rVV10 search for the stack's spacing in VASP, on 2×2 k-points (108 atoms): 6,049 s on 60 vCPUs (AMD EPYC).", "r²SCAN+rVV10 relaxation of the stack in VASP, on 2×2 k-points (108 atoms): 2,084 s on 60 vCPUs (AMD EPYC).", "r²SCAN+rVV10 energy and dipole of the stack in VASP, on 2×2 k-points (108 atoms): 819 s on 60 vCPUs (AMD EPYC).", "r²SCAN+rVV10 energy and dipole of the stack's lower sheet in VASP, on 2×2 k-points (44 atoms): 955 s on 60 vCPUs (Intel Xeon).", "r²SCAN+rVV10 energy and dipole of the stack's upper sheet in VASP, on 2×2 k-points (64 atoms): 4,463 s on 60 vCPUs (AMD EPYC)."]}